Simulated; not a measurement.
{"formula": "NaMn3Br8", "space_group": "C2/m", "property": "plasma frequency and Fermi velocity", "method": {"name": "r²SCAN+U+rVV10 (U = 1.7 eV on Mn)", "program": "The DFT code and BoltzTraP2 26.3.1", "known_error": "In our tests on 28 metals, its plasma frequencies missed the measured ones by 13% in the median and were mostly too high, most of all in the magnets Fe and FeSn, at 1.7 and 2.6 times the measured."}, "notes": ["BoltzTraP2 interpolated the bands from 464 irreducible k-points. The sums over the Fermi surface are at 300 K, without spin–orbit coupling. The plasma frequency is Drude's, unscreened. All electrons are taken to have one mean free path λ, which isn't calculated. Correlations that make electrons heavier are left out.", "These figures depend on the U, and this method can leave a real Mott insulator metallic.", "These are the figures of the magnetic order that is given, and can change much with that order.", "The remaining notes are on the crystal's structure and ground state.", "r²SCAN+U+rVV10 can choose the wrong magnetic order, or give one to a crystal that really has none."], "caution": "The crystal's structure or ground state is in some doubt; see the notes after the results.", "values": {"plasma_frequency_eV": 1.07, "rms_fermi_velocity_1e5_m_per_s": 1.53, "resistivity_times_mean_free_path_1e-16_ohm_m2": 70.7, "lowest_plasma_frequency_eV": 0.38, "highest_plasma_frequency_eV": 1.38, "resistivity_times_mean_free_path_along_best_axis_1e-16_ohm_m2": 46.7, "resistivity_times_mean_free_path_along_worst_axis_1e-16_ohm_m2": 439, "spin_polarisation_of_current_percent": 100}, "structure": {"cell": {"a": 13.6, "b": 7.735, "c": 7.449, "beta": 124.29}, "sites": [["Na", "2a", 0, 0, 0], ["Mn", "2b", 0, 0.5, 0], ["Mn", "4e", 0.25, 0.25, 0], ["Br", "4i", 0.2519, 0, 0.2417], ["Br", "4i", 0.249, 0, 0.7463], ["Br", "8j", 0.0072, 0.2724, 0.758]], "relaxed_in": "r²SCAN+U+rVV10 (U = 1.7 eV on Mn)", "starting_structure": "a calculated one from the Alexandria database"}, "ground_state": {"method": "r²SCAN+U+rVV10", "program": "dft", "energy_above_hull_meV_per_atom": 41, "magnetic_order": "ferromagnetic"}, "notes_on_the_results": {"notes": ["The plasma frequency is 1.38 eV along c, 1.17 along b and 0.38 normal to the bc plane, with a root mean square of 1.07.", "The resistivity times λ is 46.7 × 10⁻¹⁶ Ω m² along c, 53.3 along b and 439 normal to the bc plane, with a harmonic mean of 70.7.", "The mean plasma frequency is 1.07 eV for the majority spin and 0.00 eV for the minority spin, which add in squares. In these sums the two spins have 0.50 and 0.00 states per eV and atom. With one relaxation time, the current's spin polarisation is 100%, in favour of the majority spin.", "The remaining notes are on the crystal's structure and ground state.", "The ground state's Fermi level lies about 0.4 eV below a gap of about 2.8 eV, with 1 hole between them for every 12 atoms.", "The crystal comes out as a metal with its U, which suits insulators: a U favours moments, and an order of charges or orbitals that would open a gap can be missed."]}, "run_times": {"this_property": ["r²SCAN+U+rVV10 single point with band energies, 5 runs (12 atoms, 384 k-points, spin-polarised): from 47 s to 2.1 min (both of those: bands at 320 k-points) on 16 vCPUs, summing to 6.7 min.", "BoltzTraP2, band interpolation and Boltzmann transport, 3 runs (12 atoms, 6 bands): from 3 s (76 irreducible k-points) to 4 s (464 irreducible k-points) on 4 vCPUs (AMD EPYC), summing to 10 s.", "Together these used 1.8 vCPU-hours."]}}